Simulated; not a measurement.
{"formula": "Mg4Ag2In5", "space_group": "P2/m", "property": "relaxed structure and formation energy", "method": {"name": "r²SCAN", "program": "dft", "known_error": "On alloys and other crystals with few anions or none in our tests, it missed measured formation enthalpies by 0.05 eV per atom and volumes by 1.5% on average. Its competing phases and elements may have used any of our builds. Put on one zero, their energies agreed within 0.13 meV per atom in nine of ten, but about one magnetic run in fifty ended in another state."}, "notes": ["A learned potential took the relaxation's first steps, and DFT finished it. No distortion of lower symmetry was looked for, except any that an order of spins or orbitals brings, so the crystal may be unstable against one.", "The hull is built from a list of measured and predicted phases of these elements, in the same method. Most of those were relaxed by a learned potential and then loosely by DFT, which in a few left the potential's cell as it was.", "In our tests the cohesive energies of 22 transition metals missed by 0.4 eV per atom on average, and a compound carries its elements' errors in proportion.", "The states at the Fermi level are averaged over about 0.1 eV.", "A label such as Mg1 counts that element's sites, in the structure's order.", "The formation energy is relative to hcp Mg, fcc Ag and tetragonal In.", "Our list of phases has no other structure of this formula, so none was compared."], "values": {"formation_energy_eV_per_atom": -0.14, "energy_above_hull_meV_per_atom": 0, "cohesive_energy_eV_per_atom": 2.37, "band_gap_eV": 0.0, "states_at_fermi_level_per_eV_per_atom": 0.31, "unenhanced_sommerfeld_coefficient_mJ_per_K2_per_mol_of_atoms": 0.72, "density_g_per_cm3": 6.13, "volume_Å3_per_atom": 21.84, "magnetic_order": "none", "dimensions_of_bonding": 3, "is_polar": false, "nearest_neighbours_Å": {"Ag–Ag": 2.82, "Mg–Ag": 2.86, "Ag–In": 2.88, "Mg–In": 3.06}, "neighbours": {"Mg1": "4 Ag (2 at 2.87 and 2 at 2.93 Å), 6 In (2 at 3.10, 2 at 3.21 and 2 at 3.32 Å) and 2 Mg at 3.23 Å", "Mg2": "2 Ag at 2.86 Å, 8 In at 3.06 to 3.22 Å and 2 Mg at 3.23 Å", "Ag": "3 Ag (1 at 2.82 and 2 at 3.23 Å), 6 Mg (2 at 2.86, 2 at 2.87 and 2 at 2.93 Å) and 2 In at 2.88 and 2.91 Å", "In1": "4 Mg at 3.06 Å and 6 In (2 at 3.09, 2 at 3.16 and 2 at 3.23 Å)", "In2": "1 Ag at 2.91 Å, 6 Mg (2 at 3.10, 2 at 3.22 and 2 at 3.32 Å) and 5 In at 3.16 to 3.49 Å", "In3": "1 Ag at 2.88 Å, 5 In at 3.09 to 3.49 Å and 6 Mg (2 at 3.12, 2 at 3.16 and 2 at 3.21 Å)"}, "lowest_mixture_of_other_formulas": [{"formula": "MgAgIn", "space_group": "P-62m", "share_of_atoms": 0.545, "formation_energy_eV_per_atom": -0.159, "structure_is_from": "Alexandria"}, {"formula": "Mg3In4", "space_group": "Cmmm", "share_of_atoms": 0.364, "formation_energy_eV_per_atom": -0.123, "structure_is_by_analogy": true}, {"formula": "Mg2In5", "space_group": "P4/mbm", "share_of_atoms": 0.091, "formation_energy_eV_per_atom": -0.096, "structure_is_by_analogy": true}], "energy_above_that_mixture_meV_per_atom": 0}, "structure": {"cell": {"a": 7.763, "b": 3.23, "c": 9.59, "beta": 92.75}, "sites": [["Mg", "2m", 0.2714, 0, 0.577], ["Mg", "2m", 0.2986, 0, 0.1348], ["Ag", "2n", 0.4179, 0.5, 0.3655], ["In", "1b", 0, 0.5, 0], ["In", "2n", 0.043, 0.5, 0.329], ["In", "2n", 0.352, 0.5, 0.8615]], "relaxed_in": "r²SCAN", "before_relaxation": {"source": "a calculated one from the Alexandria database", "space_group": "P2/m", "cell": {"a": 7.82, "b": 3.254, "c": 9.741, "beta": 92.39}, "sites": [["Mg", "2m", 0.2711, 0, 0.5742], ["Mg", "2m", 0.2979, 0, 0.1375], ["Ag", "2n", 0.4185, 0.5, 0.3648], ["In", "1b", 0, 0.5, 0], ["In", "2n", 0.0394, 0.5, 0.3291], ["In", "2n", 0.3504, 0.5, 0.862]]}}, "notes_on_the_results": {"notes": ["The relaxed crystal is itself among the listed phases, one from Alexandria.", "No moments survive from a start with parallel spins."]}, "run_times": {"relaxation_and_ground_state": ["The learned potential PET-MAD, first guess at the structure, which DFT may not use (11 atoms): 14 s on 4 vCPUs (AMD EPYC).", "r²SCAN single point, 2 runs (11 atoms): 13 s (140 k-points, light settings) and 19 s (48 k-points, spin-polarised) on 4 vCPUs (AMD EPYC).", "r²SCAN single point, 2 runs (11 atoms): 9 s (140 k-points, spin-polarised, light settings) and 13 s (360 k-points) on 16 vCPUs (AMD EPYC).", "r²SCAN relaxation, 2 runs (11 atoms): 13 s (160 k-points, 5 steps) and 25 s (360 k-points, 4 steps) on 16 vCPUs (AMD EPYC).", "r²SCAN single point with band energies (11 atoms, 180 k-points, bands at 257 k-points): 16 s on 16 vCPUs (AMD EPYC).", "Together these used 23 vCPU-minutes."]}}